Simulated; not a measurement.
{"formula": "Hf10Ge7", "space_group": "P-31m", "property": "relaxed structure and formation energy", "method": {"name": "r²SCAN", "program": "dft", "known_error": "On alloys and other crystals with few anions or none in our tests, it missed measured formation enthalpies by 0.05 eV per atom and volumes by 1.5% on average. Its competing phases and elements may have used any of our builds. Put on one zero, their energies agreed within 0.13 meV per atom in nine of ten, but about one magnetic run in fifty ended in another state."}, "notes": ["A learned potential took the relaxation's first steps, and DFT finished it. No distortion of lower symmetry was looked for, except any that an order of spins or orbitals brings, so the crystal may be unstable against one.", "The values with spin–orbit coupling rest on a further run, with no atom moved. All the others leave it out.", "The hull is built from a list of measured and predicted phases of these elements, in the same method. Most of those were relaxed by a learned potential and then loosely by DFT, which in a few left the potential's cell as it was.", "In our tests the cohesive energies of 22 transition metals missed by 0.4 eV per atom on average, and a compound carries its elements' errors in proportion.", "The states at the Fermi level are averaged over about 0.1 eV.", "A label such as Hf1 counts that element's sites, in the structure's order.", "The formation energy is relative to hcp Hf and diamond Ge.", "Our list of phases has no other structure of this formula, so none was compared."], "values": {"formation_energy_eV_per_atom": -0.733, "energy_above_hull_meV_per_atom": 26, "cohesive_energy_eV_per_atom": 6.07, "band_gap_eV": 0.0, "states_at_fermi_level_per_eV_per_atom": 0.43, "unenhanced_sommerfeld_coefficient_mJ_per_K2_per_mol_of_atoms": 1.02, "density_g_per_cm3": 11.95, "volume_Å3_per_atom": 18.74, "magnetic_order": "none", "formation_energy_with_spin_orbit_eV_per_atom": -0.734, "band_gap_with_spin_orbit_eV": 0.0, "states_at_fermi_level_with_spin_orbit_per_eV_per_atom": 0.44, "dimensions_of_bonding": 3, "is_polar": false, "nearest_neighbours_Å": {"Hf–Ge": 2.59, "Hf–Hf": 2.82}, "neighbours": {"Hf1": "8 Hf (2 at 2.82 and 6 at 3.36 Å) and 6 Ge at 2.86 Å", "Hf2": "8 Hf (2 at 2.82 and 6 at 3.30 Å) and 6 Ge at 2.87 Å", "Hf3": "6 Ge at 2.59 to 3.05 Å and 10 Hf at 3.30 to 3.68 Å", "Ge1": "6 Hf at 2.59 Å [octahedron]", "Ge2": "9 Hf at 2.79 to 3.05 Å"}, "shortest_distances_of_other_pairs_Å": {"Ge–Ge": 3.3}, "lowest_mixture_of_other_formulas": [{"formula": "Hf3Ge2", "space_group": "P4/mbm", "share_of_atoms": 0.735, "formation_energy_eV_per_atom": -0.759, "structure_is_from": "the Materials Project"}, {"formula": "Hf5Ge4", "space_group": "Pnma", "share_of_atoms": 0.265, "formation_energy_eV_per_atom": -0.763, "structure_is_from": "the Materials Project"}], "energy_above_that_mixture_meV_per_atom": 26}, "structure": {"cell": {"a": 8.076, "c": 5.641}, "sites": [["Hf", "2c", "1/3", "2/3", 0], ["Hf", "2d", "1/3", "2/3", 0.5], ["Hf", "6k", 0.2632, 0, 0.2628], ["Ge", "1a", 0, 0, 0], ["Ge", "6k", 0.3901, 0, 0.7532]], "relaxed_in": "r²SCAN", "before_relaxation": {"source": "a guess, made by putting other elements into a known structure and scaling its cell", "space_group": "P-31m", "cell": {"a": 8.104, "c": 5.502}, "sites": [["Hf", "2c", "1/3", "2/3", 0], ["Hf", "2d", "1/3", "2/3", 0.5], ["Hf", "6k", 0.2719, 0, 0.2649], ["Ge", "1a", 0, 0, 0], ["Ge", "6k", 0.3846, 0, 0.7553]]}}, "notes_on_the_results": {"notes": ["No lower state came from starting with parallel or opposed spins. The first, coarse run had moments, which died in the relaxation."]}, "run_times": {"relaxation_and_ground_state": ["The learned potential PET-MAD, first guess at the structure, which DFT may not use (17 atoms): 14 s on 4 vCPUs (AMD EPYC).", "r²SCAN single point, 4 runs (17 atoms): from 17 s (175 k-points, light settings) to 26 s (192 k-points, light settings) on 4 vCPUs (AMD EPYC), summing to 90 s.", "r²SCAN single point, 9 runs: from 14 s (17 atoms, 175 k-points, spin-polarised, light settings) to 2.2 min (34 atoms, 100 k-points, spin-polarised, light settings) on 16 vCPUs (AMD EPYC), summing to 5.0 min.", "r²SCAN relaxation, 3 runs (17 atoms): from 24 s (324 k-points, 4 steps) to 30 s (175 k-points, spin-polarised, 5 steps) on 16 vCPUs (AMD EPYC), summing to 80 s.", "r²SCAN single point with band energies (17 atoms, 175 k-points, bands at 95 k-points): 24 s on 16 vCPUs (AMD EPYC).", "r²SCAN single point with density of states (17 atoms, 80 k-points, 640-point k-mesh for the density of states): 17 s on 16 vCPUs (AMD EPYC).", "r²SCAN+SOC single point with density of states (17 atoms, 80 k-points, 640-point k-mesh for the density of states): 63 s on 16 vCPUs (AMD EPYC).", "Together these used 2.3 vCPU-hours."]}}